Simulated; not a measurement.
{"formula": "La3Cu2Au4", "space_group": "C2/m", "property": "electric field gradients and quadrupole couplings", "method": {"name": "r²SCAN", "program": "dft", "known_error": "These runs use's own PAW data, which differ from the ground state's."}, "notes": ["The gradients are for atoms at rest. Vzz is the tensor's principal value of largest size. A coupling is the size of eQVzz/h, for the isotope's tabulated quadrupole moment Q (Stone, IAEA, INDC(NDS)-0833, 2021). A site's number counts its element's sites in the structure's order.", "Spin–orbit coupling is left out, which can move the gradients at and beside Au. In our tests it moved some heavy elements' by next to nothing, and Bi's in Bi₂Se₃ by over half."], "caution": "Some of these results are doubtful; see the notes after them.", "values": {"sites": {"La1": {"Vzz_1e21_V_per_m2": 0.83, "asymmetry": 0.23, "isotope": "139La", "quadrupole_coupling_size_MHz": 4.14, "highest_NQR_line_MHz": 0.882}, "La2": {"Vzz_1e21_V_per_m2": 0.51, "asymmetry": 0.25, "isotope": "139La", "quadrupole_coupling_size_MHz": 2.55, "highest_NQR_line_MHz": 0.542}, "Cu": {"Vzz_1e21_V_per_m2": 7.23, "asymmetry": 0.0, "isotope": "63Cu", "quadrupole_coupling_size_MHz": 38.4, "highest_NQR_line_MHz": 19.2}, "Au1": {"Vzz_1e21_V_per_m2": 31.6, "asymmetry": 0.3, "Vzz_axis": "at 90° to its shortest bond (to Cu)", "isotope": "197Au", "quadrupole_coupling_size_MHz": 418, "highest_NQR_line_MHz": 212}, "Au2": {"Vzz_1e21_V_per_m2": 31.6, "asymmetry": 0.44, "Vzz_axis": "at 90° to its shortest bond (to Cu)", "isotope": "197Au", "quadrupole_coupling_size_MHz": 418, "highest_NQR_line_MHz": 216}}}, "structure": {"cell": {"a": 11.072, "b": 4.56, "c": 8.841, "beta": 110.73}, "sites": [["La", "2a", 0, 0, 0], ["La", "4i", 0.3339, 0, 0.3344], ["Cu", "4i", 0.3906, 0, 0.7176], ["Au", "4i", 0.0604, 0, 0.3831], ["Au", "4i", 0.2849, 0, 0.9329]], "relaxed_in": "r²SCAN", "starting_structure": "a calculated one from the Alexandria database"}, "ground_state": {"method": "r²SCAN", "program": "dft", "energy_above_hull_meV_per_atom": 0, "magnetic_order": "none"}, "notes_on_the_results": {"notes": ["By Löwdin's projections in the DFT code, Au1's d orbitals hold 9.64 electrons, and dxy + dx²−y² − (dxz + dyz)/2 − dz² is −0.02, with z along the axis of Vzz; Au2's d orbitals hold 9.64 electrons, and dxy + dx²−y² − (dxz + dyz)/2 − dz² is −0.01, with z along the axis of Vzz. These counts move charge from anions to cations, so they compare only between sites with like neighbours, and to about 0.03 electron. A positive imbalance makes Vzz more positive, but uneven p orbitals, which aren't counted, often outweigh it.", "The gradient at Au1 and Au2 is less sure than the known error says. Those of linear gold(I) were 11 to 38% too small, and those of square-planar gold(III) up to 1.9 mm/s off, most of all where the measured one is near zero.", "At La1, La2 and Cu, a coarser mesh of k-points may change the gradient by up to a quarter, or by 0.04 × 10²¹ V/m² where it is small."]}, "run_times": {"this_property": ["r²SCAN single point with electric field gradients (9 atoms, 1,920 k-points): 93 s on 16 vCPUs (Intel Xeon).", "r²SCAN single point with electric field gradients on a coarser k-mesh as a check (9 atoms, 972 k-points): 69 s on 4 vCPUs (Intel Xeon).", "r²SCAN single point (9 atoms, 480 k-points): 19 s on 16 vCPUs (AMD EPYC).", "Together these used 34 vCPU-minutes."]}}